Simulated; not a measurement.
{"film": "amorphous In–Ga oxide (In:Ga = 1:2)", "defect": "an added water molecule", "series": "Water molecules in amorphous In–Ga oxide (In:Ga = 1:2), from site to site", "method": "Plane-wave PAW DFT in our DFT code, at the one k-point (¼, ¼, ¼) and at the film's own fixed lattice. r²SCAN found the structures, with the middle of a smooth cutoff at 330 eV in the searches and then at 540 eV. HSE06, DD-PBE0 and HISS are single points at those structures, at 510 eV. DD-PBE0 has 1/ε∞ = 0.284 of exact exchange, by the film's calculated ε∞, and HISS is a double range-separated hybrid. An even number of electrons was relaxed without spin, and then tested for a lower magnetic state in r²SCAN, but not in the hybrids. \"HSE06, relaxed\" is no single point, but has each structure converged again in HSE06. At each charge DFT relaxed starting structures about the site. Where a first round of those gave a form of the wanted sort, with an even number of electrons, a learned potential proposed more. The lowest form of that sort was taken, which needn't be the lowest in the cell. Where hops were searched, it then settled, step by step, into any lower minimum that it reaches with its charge kept, either over less than 0.2 eV or, if that minimum is no hop away, by a way no higher than its lowest hop. The film wasn't annealed about it. Only the neutral molecule was searched, whole or split into two hydroxyls. For those, each H in turn was also tried on every O within 6 Å of the chosen one, so they needn't be neighbours. The first starts lay within about 3.5 Å of the chosen O, and were followed wherever they relaxed to. No dispersion correction was added, which would lower a molecule's energy in the film. Its turning and rattling are treated as harmonic vibrations, which is crude in a wide void. A formation energy counts from the free molecule at rest. The edges are from a 2×2×2 mesh through Γ. Electrons that spread over more than a quarter of the atoms are the band's, and give no value. Atoms' charges and spins, lengths and harmonic wavenumbers are r²SCAN's, the last with all but the defect's own atoms held. A free energy adds the ideal gases, those atoms' modes and an O₂'s spin states, less the chosen O's three modes for each O of the film that those atoms include or replace, and no other change in the film's vibrations or edges. To see whether the glass itself had relaxed, each of r²SCAN's forms was undone and relaxed, which can miss a gain. A form one hop away wasn't, and may include one. It's the end of a hop that was recorded, and others may end lower. In, Ga and Zn count as bonded to O, F or N within 2.65, 2.35 and 2.5 Å, and to Cl within 0.35 more. Two anions are bonded within 2.1 Å, or 2.3 with Cl. A metal's count of O leaves out an added O₂. Its bond to O is broken or made if it passes that length by 0.15 Å on both sides. Coordinates are in Å from the middle of the defect's anions, or from the O that has most of a lone hole, as are a form's distances to the chosen site and to other forms. The film's change leaves out any atom that is added or taken out, with its bonds.", "film's_making": "The film is modelled by 8 cubic, periodic and stoichiometric cells of 180 atoms, with no surface and no hydrogen of their own. A learned potential cooled each from a melt, at 10 K/ps from 1,900 to 700 K, at no pressure. r²SCAN relaxed the cells to zero pressure, though a cube keeps a shear stress of about 1 GPa, and aged them: it put a vacancy (neutral, and +2) or a proton at each O, or a hydride beside each metal atom, relaxed, undid that and relaxed again, and kept any form that was over 0.04 eV lower with no O–O or metal–metal bond. A wider search can still find lower ones. A sputtered or ALD film isn't made so, and its structure may differ.", "known_errors": "At 30 sites of ten such defects in three compositions, r²SCAN's search was repeated with up to twice the starts and other random shakes. Of their 55 forms, 51 kept their energy within 0.05 eV. The other four differed by 0.3 to 0.5 eV (20 to 35% of r²SCAN's mean gap), two each way, so a search can miss a lower form. In cells four times as large, relaxed again in r²SCAN at the lower cutoff and with no new search, 55 formation energies moved by 0.13 eV, and 39 levels by 0.12 (root mean squares; both about 9% of that gap). Those of charged added O, of two holes and of two trapped electrons moved by up to 0.5. At the same structures, 16 r²SCAN levels differed in VASP by 0.04 eV, and 47 formation energies by 0.08 (root mean squares; 3 and 6% of that gap).", "lab_check": "No energy or level of this defect in an amorphous film was compared with a measurement, so those and their trends with composition are unchecked. In crystals, the enthalpies of making Zn(OH)₂, GaOOH and In(OH)₃ from their metals' oxides and water vapour were compared with measured ones, at 298 K and with r²SCAN's harmonic modes. HSE06's were 20% off (0.14 eV for each H₂O; a root mean square), within our bar of 0.2 eV, DD-PBE0's 19%, HISS's 18% and r²SCAN's 6%. HSE06's changes between metals were off by 97% of the measured changes (0.2 eV), which misses our bar of 50%, mostly as it binds GaOOH's water too weakly. The other hybrids' were about as far off, and r²SCAN's by 25%.", "cell": {"atoms": "In24 Ga48 O108", "side_Å": 13.07, "film's_density_g/cm³": 5.82}, "site": "cell 6, site 82, an O that was chosen beside its cell's widest void", "cell's_gap_eV": {"r²SCAN": 1.98, "HSE06": 3.03, "DD-PBE0": 4.06, "HISS": 4.0, "HSE06, relaxed": 3.09}, "charges": [{"charge": "0", "starting_structures": "181", "it_is": "two hydroxyls", "its_anions": [{"atom": "O", "its_metals_(and_how_many_O_each_has)": "Ga at 1.85 Å (4 O), Ga at 1.87 Å (4 O)", "Bader_charge_e": -1.32}, {"atom": "O", "its_metals_(and_how_many_O_each_has)": "In at 2.18 Å (7 O), In at 2.22 Å (7 O), Ga at 2.25 Å (5 O)", "Bader_charge_e": -1.29}], "hydrogen": [{"nearest_O_Å": 0.976, "next_O_Å": 1.89, "between_those_O_Å": 2.78, "nearest_O's_metals": "In at 2.18 Å (7 O), In at 2.22 Å (7 O), Ga at 2.25 Å (5 O)", "other_H_Å": 5.376, "Bader_charge_e": 0.6}, {"nearest_O_Å": 1.04, "next_O_Å": 1.51, "between_those_O_Å": 2.53, "nearest_O's_metals": "Ga at 1.85 Å (4 O), Ga at 1.87 Å (4 O)", "other_H_Å": 5.376, "Bader_charge_e": 0.66}], "from_the_chosen_site_Å": 3.89, "film's_change": {"furthest_move": "O by 0.85 Å", "move_over_0.5_Å": "4 O and 1 Ga", "bonds_broken": "1 In–O and 2 Ga–O", "bonds_made": "1 Ga–O"}, "its_own_atoms'_wavenumbers_cm⁻¹": [3497, 2325, 1350, 973, 941, 820, 620, 500, 440, 412, 288, 180], "formation_energy_eV": {"r²SCAN": -0.58, "HSE06": -0.18, "DD-PBE0": -0.18, "HISS": -0.15, "HSE06, relaxed": -0.18}, "to_add_for_a_free_energy_eV": {"against": "0.01 bar of H₂O", "100 °C": 0.84}, "lowest_form_of_the_other_sort": {"it_is": "a whole molecule", "its_anions": [{"atom": "O", "its_metals_(and_how_many_O_each_has)": "In at 2.46 Å (7 O), In at 2.46 Å (6 O)", "Bader_charge_e": -1.3}], "hydrogen": [{"nearest_O_Å": 0.993, "next_O_Å": 1.72, "between_those_O_Å": 2.67, "nearest_O's_metals": "In at 2.46 Å (7 O), In at 2.46 Å (6 O)", "other_H_Å": 1.606, "Bader_charge_e": 0.62}, {"nearest_O_Å": 1.003, "next_O_Å": 1.57, "between_those_O_Å": 2.47, "nearest_O's_metals": "In at 2.46 Å (7 O), In at 2.46 Å (6 O)", "other_H_Å": 1.606, "Bader_charge_e": 0.63}], "from_the_chosen_site_Å": 2.81, "film's_change": {"furthest_move": "O by 0.23 Å"}, "its_own_atoms'_wavenumbers_cm⁻¹": [3130, 2945, 1644, 898, 858, 824, 331, 307, 248], "formation_energy_eV": {"r²SCAN": -0.07, "HSE06": 0.3, "DD-PBE0": 0.27, "HISS": 0.22, "HSE06, relaxed": 0.3}, "to_add_for_a_free_energy_eV": {"against": "0.01 bar of H₂O", "100 °C": 0.85}}}], "two_hydroxyls_over_the_whole_molecule_eV": {"r²SCAN": -0.51, "HSE06": -0.47, "DD-PBE0": -0.45, "HISS": -0.38, "HSE06, relaxed": -0.48}, "note_on_the_runs": "A run of rough relaxations has up to four, with the time of all and the steps of the longest.", "run_times": ["rough r²SCAN relaxations of a search, in our DFT code, 50 runs (180 to 183 atoms): 88 to 4,994 s each on 4 vCPUs (AMD EPYC, Intel Xeon).", "relaxations with a learned potential, and not DFT (183 atoms): 9 s on one shared H100.", "r²SCAN relaxation and single point, in our DFT code, 3 runs (180 to 183 atoms): 217 to 229 s each on 8 vCPUs (AMD EPYC).", "single points in HSE06, DD-PBE0, HISS, with the search for lower states, in our DFT code, 2 runs (183 atoms): 42 to 44 s each on one H100.", "HSE06 relaxation and single point, in our DFT code, 3 runs (180 to 183 atoms): 24 to 26 s each on one H100.", "r²SCAN force constants by finite differences, in our DFT code, 3 runs (180 to 183 atoms): 280 to 1,833 s each on 8 vCPUs (AMD EPYC, Intel Xeon).", "the molecule H₂O in each method, with its modes, in our DFT code (3 atoms): 233 s on 8 vCPUs (AMD EPYC).", "single points in HSE06, DD-PBE0, HISS, with the search for lower states, in our DFT code (180 atoms): 1,153 s on 16 vCPUs (Intel Xeon).", "single points in r²SCAN, HSE06, DD-PBE0, HISS, with the search for lower states, in our DFT code (180 atoms): 3,346 s on 32 vCPUs (AMD EPYC).", "single points in HSE06, with the search for lower states, in our DFT code (180 atoms): 42 s on one H100."]}